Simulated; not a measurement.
{"formula": "CaBi2O4", "space_group": "C2/c", "property": "point defect", "of": {"defect": "O vacancy", "site": ["O", "8f", 0.1019, 0.062, 0.2844]}, "method": {"name": "HSE06 supercell at one k-point, with the atoms held where r²SCAN left them after a search in PBEsol, and corrected for its size", "program": "VASP 6.6.1, with our DFT code for the band gap and the permittivities, and pydefect 0.10.1 for the correction", "known_error": "Seven anion vacancies' levels were 0.5 eV from measured ones on average."}, "notes": ["The remaining notes are on the crystal's structure and ground state.", "With spin–orbit coupling a gap in r²SCAN is usually too narrow, so it needn't be nearer the real one than the gap without."], "caution": "Some of these results are doubtful; see the notes after them.", "structure": {"cell": {"a": 16.814, "b": 11.64, "c": 12.342, "beta": 125.02}, "sites": [["Ca", "8f", 0.0469, 0.1007, 0.4188], ["Ca", "8f", 0.2066, 0.2129, 0.3365], ["Bi", "8f", 0.0624, 0.4065, 0.4395], ["Bi", "8f", 0.0844, 0.26, 0.9888], ["Bi", "8f", 0.1472, 0.0976, 0.7683], ["Bi", "8f", 0.1911, 0.4618, 0.7844], ["O", "8f", 0.004, 0.1069, 0.9242], ["O", "8f", 0.0597, 0.3657, 0.6054], ["O", "8f", 0.0644, 0.2834, 0.1392], ["O", "8f", 0.1019, 0.062, 0.2844], ["O", "8f", 0.1452, 0.2722, 0.4532], ["O", "8f", 0.1873, 0.0826, 0.6356], ["O", "8f", 0.2002, 0.4899, 0.6216], ["O", "8f", 0.2239, 0.1844, 0.1595]], "relaxed_in": "r²SCAN", "starting_structure": "a calculated one from the Materials Project"}, "values": {"host_band_gap_eV": 3.67, "stable_charges": [2, 1, 0], "further_charges_may_be_stable": true, "transition_levels": [{"charges": "+2/+1", "above_valence_band_eV": 2.48, "below_conduction_band_eV": 1.19}, {"charges": "+1/0", "above_valence_band_eV": 2.5, "below_conduction_band_eV": 1.16}]}, "ground_state": {"method": "r²SCAN", "program": "our DFT code", "energy_above_hull_meV_per_atom": 0, "magnetic_order": "none"}, "notes_on_the_results": {"notes": ["Charges from +2 to 0 were calculated, in a supercell of 56 atoms whose images lie 10.2 Å apart. There, at one mean-value k-point, away from Γ, VASP relaxed eight defect structures with PBEsol, and then, with r²SCAN, the best at each charge that the defect held. A relaxation stops, often at its first step in the second functional, once it is predicted to gain under 4 meV more in the first or 8 meV in the second, and that gain is counted. One that runs out of steps may have up to 50 meV left. The size correction (after Kumagai and Oba) uses a static permittivity of 8 to 23 by axis. Of three sites it is on the one that is lowest at a charge of +2, by 0.18 and 0.21 eV in PBEsol. Its other charges were started only there, and on another site its levels may differ. Of the eight sites that O has, only three were calculated.", "VASP then ran HSE06 on three of the defect's structures and on the perfect cell, with the atoms held. Those are the states that were stable in r²SCAN or might become so, and the hybrid hasn't tested any other charge. The valence-band top is the perfect cell's highest level, moved by r²SCAN's step from its k-point to the true top, and the gap of 3.7 eV is HSE06's by our DFT code. These values leave out spin–orbit coupling, which narrows the ground state's gap by 0.12 eV.", "As the Fermi level rises through the gap, the defect's charge goes from +2 to +1, then 0. (+2/+1) lies 2.48 eV above the valence-band top and 1.19 eV below the conduction-band bottom. (+1/0) lies 2.50 eV above the valence-band top and 1.16 eV below the conduction-band bottom. No negative state was found to be stable in the gap.", "Counting from the valence-band top, the study from r²SCAN's energies, in the same gap, has (+2/+1) at 2.36 eV; (+1/0) at 2.45 eV.", "At a charge of +2, its nearest Bi (at first 2.06 Å away) moves about 0.4 Å outwards, and its 3 nearest Ca (at first 2.30 to 2.36 Å away) move about 0.25 Å outwards. At a charge of +1, with one unpaired electron and 74% of the atoms' spin on one Bi, its nearest Bi (at first 2.06 Å away) moves about 0.1 Å inwards, and its 3 nearest Ca (at first 2.30 to 2.36 Å away) move about 0.25 Å outwards. At a charge of 0, its nearest Bi (at first 2.06 Å away) moves about 0.35 Å inwards, and its 3 nearest Ca (at first 2.30 to 2.36 Å away) move about 0.2 Å outwards.", "No run was made at a negative charge, since the search stops where PBEsol shows no level of the defect's own for more electrons, so such a state isn't ruled out.", "The charge +1 is stable by only 0.01 eV, which is within this method's error, so it may not be stable at all. In such a compound of Bi, HSE06's gap may be too wide as well as too narrow, and the levels' depths err with it.", "The remaining notes are on the crystal's structure and ground state.", "Learned potentials relaxed some other structures of this formula and put them higher, and DFT didn't calculate them, so one may still be lower.", "The ground state's band edges weren't searched for again with spin–orbit coupling, so its gap with that may be too wide.", "Without spin–orbit coupling, a wide gap in r²SCAN of an oxide of Bi is typically within about 10% of the measured edge of absorption."]}, "run_times": {"this_property": ["Our DFT code, r²SCAN single point (56 atoms, 12 k-points): 10 s on 16 vCPUs (AMD EPYC).", "Our DFT code, HSE06 single point with band energies (56 atoms, 9 k-points, bands at 1 k-point): 4.9 min on 32 vCPUs (AMD EPYC).", "Our DFT code, r²SCAN single point with band energies (56 atoms, 3×3×3 k-mesh, bands at 4 k-points): 23 s on 16 vCPUs (AMD EPYC).", "Our DFT code, r²SCAN DFPT Γ-point phonons, permittivity and Born charges with their ground state (56 atoms, 12 k-points, further k-points of its own for the field's response): 6.2 min on 16 vCPUs (AMD EPYC).", "pydefect, finite-size charge corrections, 10 runs: 2 s each on 4 vCPUs (AMD EPYC), summing to 20 s.", "Its runs, timed or not, include those on the perfect crystal, and the semilocal search for the defect's structures."]}}